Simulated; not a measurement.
{"formula": "Mg8Cu2Zn", "space_group": "Immm", "property": "Bader charges", "method": {"name": "r²SCAN, with Bader's analysis of the density", "program": "our DFT code", "known_error": "In our tests on over 100 crystals, our DFT code's and VASP's mean charges of an element differed by 0.01 e in the median, and by about 0.3 e at most, in perchlorates, where our DFT code's match a calculation with all the electrons."}, "notes": ["Sites are numbered by element in the order of the structure's list, and are given only where an element's atoms differ by 0.05 e or more.", "A Bader charge is not an oxidation state: in a salt it's usually smaller, and in an alloy it also counts how the atoms share the space.", "Our own script averages the atoms' charges, and gives any maximum of the density on a bond between two like atoms of a non-metal or metalloid to those atoms.", "Electrons between the atoms, as in an electride, count as an atom's unless the density has a maximum there."], "values": {"mean_charges_e": {"Mg": 1.37, "Cu": -3.84, "Zn": -3.31}, "charges_of_unlike_sites_e": {"Mg1": 1.33, "Mg2": 1.34, "Mg3": 1.42}, "mean_basin_volumes_Å3": {"Mg": 8.1, "Cu": 48.0, "Zn": 46.8}}, "structure": {"cell": {"a": 4.47, "b": 7.016, "c": 13.253}, "sites": [["Mg", "4g", 0, 0.297, 0], ["Mg", "4i", 0, 0, 0.1569], ["Mg", "8l", 0, 0.2211, 0.3414], ["Cu", "4j", 0.5, 0, 0.3151], ["Zn", "2b", 0, 0.5, 0.5]], "relaxed_in": "r²SCAN", "starting_structure": "a calculated one from the Alexandria database"}, "ground_state": {"method": "r²SCAN", "program": "our DFT code", "energy_above_hull_meV_per_atom": 66, "magnetic_order": "none"}, "run_times": {"this_property": ["Our DFT code, r²SCAN single point with Bader charges (11 atoms, 432 k-points): 39 s on 4 vCPUs (AMD EPYC)."]}}